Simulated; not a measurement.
{"material": "amorphous SiO₂/largely crystalline HfO₂ with an oxide layer of 75% Yb and 25% Ti", "family": "dipole layers between amorphous silica and largely crystalline hafnia", "design": {"dopant": "Ti", "codopant": "Yb", "share": 75}, "added_cations_1e14_per_cm2": {"Ti": 1.81, "Yb": 5.44}, "method": "Learned potentials made this structure. NEP89 quenched the two films, and PET-MAD relaxed them, and then, with every mass set to 25 u, melted the middle of the stack at 5000 K, held it at 3200 K for 4.5 ps, cooled it to 1400 K in 9 ps and then to 100 K, and relaxed it. r²SCAN in VASP at 420 eV (PAW, Γ point, dipole correction) then relaxed it for up to 12 steps, towards 0.12 eV/Å. Atoms tagged 0 stayed where the potentials put them, and those tagged 2 moved as one body. A threshold shift is the vacuum step of a blank, which is the same stack with a layer of HfO₂, less this stack's. The learned potential is poor for open 4f shells, so it melted Lu in place of Yb, and only the DFT relaxation tells the two apart. There Yb is trivalent, with its 4f electrons held in the core, so their levels are left out of the gap. Our DFT code has no PAW file of Eu, Gd or Yb with 4f in the core, so VASP calculated these cells. The undoped ones are our DFT code's.", "check_against_measurements": "This method missed its check: for six elements, differences between mean shifts were 0.32 V off, where 0.25 was allowed and predicting no change gives 0.44. That supports a large change's direction, and not its size. The other quantities are unchecked. Measured with Ti alone, in other stacks: about +0.25 V for 1 nm of its oxide (Maeng et al., Applied Physics Letters 96, 082905, 2010). No measured shift was compared for Yb.", "limits": "There is no silicon channel, gate metal or fixed charge, and the layer was put at the interface by hand. The potentials have no explicit long-range electrostatics. PET-MAD's energies favour large dipoles more than r²SCAN's do, so it probably exaggerates differences between layers. The slab's free faces can set its gap. The melt's height is fixed by an assumed volume for each oxide, which the added thickness mostly repeats.", "note": "This is one small glass. Its step scatters from glass to glass by 0.6 to 1.2 V, depending on the layer, so only the mean of many is a prediction. A state's shares are of its weight inside VASP's PAW spheres, and another division would give other shares.", "zero_of_the_shifts": "The blank only adds HfO₂ to HfO₂, which should shift nothing, yet its vacuum step lies 0.26 ± 0.05 V from that of the stack with no layer, for an unknown cause. So the zero of these shifts is unsure by about that much, and those from the blank were mostly more negative than the measured ones. This layer's mean shift is negative from the blank and positive from the stack with no layer, so the calculation doesn't show which way it moves a threshold.", "threshold_shift_of_all_cells_V": {"mean": -0.137, "standard_error": 0.068, "cells": 126, "mean_from_the_stack_with_no_layer": 0.123}, "r2SCAN": {"vacuum_step_hafnia_less_silica_eV": -1.385, "slab_gap_eV": 3.341, "highest_filled_state_shares": {"Si": 0.0, "O": 0.92, "Hf": 0.06, "Ti": 0.0, "Yb": 0.02}, "lowest_empty_state_shares": {"Si": 0.0, "O": 0.12, "Hf": 0.05, "Ti": 0.82, "Yb": 0.01}, "threshold_shift_V": 0.137, "largest_force_left_eV_per_angstrom": 0.468, "dopants": {"Ti": {"effective_coordination_number": 4.54, "oxygen_bond_angstrom": 1.901, "share_of_its_oxygens_on_Si": 0.44, "share_of_its_oxygens_on_Hf": 0.44}, "Yb": {"effective_coordination_number": 5.02, "oxygen_bond_angstrom": 2.206, "share_of_its_oxygens_on_Si": 0.54, "share_of_its_oxygens_on_Hf": 0.38}}, "Si_O_Si_bridges": 40, "oxygens_on_one_Si": 16, "O_O_bonds": 0}, "structure_from_the_learned_potentials": {"cell_angstrom": [10.5, 10.5, 29.0], "elements": "Si O O O O O O Si O Si O O Si O Si Si O O O O O O O Si O Si Si Si O Si O O Si O Si O O O Si Si O O O O O O Si Si O O O O O O Si Si O O O O O Si Si O O O O Si O Si O Si Hf O O Hf O O Hf Hf Hf O O Hf O O Hf O O O O O O Hf Hf O O Hf O O O O O O O O Hf O O Hf O O Hf Hf O O Hf O O O O O O Hf O Hf O O O Hf O O O Hf Hf Hf Hf O O O O O Hf Hf O O O O Ti O O O O Ti O O O O Yb Yb O Yb Yb Yb Yb", "tags": "111010101010111010011001010101100011111010010110000111001101001101000001211112221112221121212212111211121112221221221211222121111212212121212222111111111111111111111", "positions_angstrom": [[4.42, 4.459, 13.729], [1.531, 8.381, 9.584], [1.294, 1.53, 12.128], [4.388, 4.452, 6.14], [9.912, 9.706, 17.832], [7.135, 4.186, 6.072], [0.841, 3.873, 16.401], [8.097, 5.47, 6.448], [5.847, 5.21, 14.1], [2.338, 1.19, 5.884], [6.501, 1.186, 9.886], [5.652, 2.505, 7.517], [5.656, 7.619, 9.726], [6.982, 6.692, 9.903], [0.618, 5.48, 16.657], [0.326, 8.301, 8.509], [10.129, 0.438, 10.472], [5.387, 7.601, 8.117], [7.51, 8.94, 7.051], [5.564, 0.314, 12.093], [9.763, 5.721, 17.606], [2.685, 3.723, 7.852], [7.8, 0.941, 7.641], [0.264, 1.886, 10.866], [9.202, 10.196, 5.495], [1.731, 0.134, 12.95], [0.176, 9.542, 5.826], [8.814, 4.259, 11.796], [9.549, 5.746, 5.747], [1.486, 8.458, 11.196], [6.324, 3.363, 15.682], [5.148, 8.707, 5.855], [6.307, 1.23, 8.289], [0.181, 9.492, 7.441], [10.16, 2.713, 16.338], [3.104, 0.647, 13.621], [9.451, 8.559, 9.385], [4.498, 7.152, 10.776], [7.34, 5.27, 9.205], [5.132, 10.328, 6.112], [0.711, 6.338, 15.341], [1.743, 5.409, 5.912], [5.978, 4.854, 8.353], [9.772, 2.99, 11.452], [0.517, 6.892, 7.719], [3.396, 1.938, 9.695], [3.767, 7.015, 12.254], [0.481, 6.482, 6.145], [0.49, 7.967, 5.359], [2.345, 2.781, 5.426], [3.814, 0.568, 5.566], [5.95, 9.147, 10.064], [10.399, 8.586, 11.714], [7.863, 4.378, 10.451], [2.765, 4.144, 6.282], [6.256, 7.944, 6.787], [4.368, 2.94, 13.204], [3.758, 5.432, 12.639], [8.501, 5.274, 8.023], [2.282, 9.804, 11.626], [6.557, 0.323, 5.449], [7.849, 10.387, 6.38], [6.516, 10.374, 10.918], [8.807, 3.602, 16.073], [1.267, 0.123, 5.254], [0.922, 2.502, 9.53], [5.297, 0.058, 7.737], [2.272, 2.344, 8.597], [1.971, 1.234, 7.467], [5.749, 4.013, 6.963], [7.004, 6.656, 6.168], [9.422, 9.502, 10.709], [9.984, 2.245, 23.31], [4.627, 0.523, 19.746], [7.172, 4.133, 19.996], [0.41, 5.939, 19.652], [9.831, 0.594, 19.9], [3.587, 3.994, 23.737], [2.144, 7.492, 22.215], [4.735, 5.742, 23.303], [3.178, 3.919, 18.485], [7.056, 5.73, 17.803], [7.031, 7.434, 20.123], [9.983, 5.744, 23.319], [5.984, 5.743, 21.718], [6.026, 0.492, 23.685], [0.527, 2.249, 19.647], [1.896, 4.046, 20.049], [8.835, 7.495, 23.746], [4.457, 9.283, 17.964], [8.838, 0.501, 23.745], [1.875, 0.459, 20.027], [8.836, 3.993, 23.741], [4.733, 9.24, 23.309], [0.43, 9.268, 19.595], [0.734, 9.238, 21.734], [5.238, 0.715, 15.492], [8.367, 4.13, 18.275], [7.883, 0.764, 16.38], [0.778, 3.996, 23.683], [7.128, 0.452, 20.031], [4.605, 7.49, 19.715], [9.849, 4.099, 19.669], [3.262, 9.241, 21.921], [9.863, 7.563, 19.675], [1.854, 9.156, 18.102], [3.2, 7.58, 18.254], [8.514, 2.246, 21.921], [0.778, 0.494, 23.684], [7.4, 7.494, 22.212], [4.596, 3.888, 19.866], [3.586, 7.492, 23.736], [9.985, 9.244, 23.321], [5.861, 5.827, 19.608], [8.513, 9.246, 21.934], [3.258, 5.743, 21.92], [8.414, 0.414, 18.351], [0.741, 2.243, 21.728], [1.981, 2.233, 18.224], [2.711, 0.254, 16.271], [0.732, 5.747, 21.732], [3.265, 2.241, 21.927], [6.027, 3.999, 23.684], [5.714, 2.191, 19.666], [3.587, 0.49, 23.74], [5.874, 9.154, 19.562], [4.458, 2.26, 17.717], [1.74, 5.762, 17.895], [4.334, 5.608, 18.049], [7.401, 0.496, 22.217], [1.91, 7.402, 20.024], [8.512, 5.746, 21.931], [6.026, 7.489, 23.68], [7.973, 7.628, 16.675], [7.398, 3.996, 22.212], [3.134, 0.414, 18.293], [4.733, 2.243, 23.316], [7.137, 2.328, 18.209], [5.987, 2.249, 21.733], [9.752, 2.277, 17.912], [0.777, 7.495, 23.693], [5.987, 9.239, 21.727], [2.149, 3.992, 22.211], [2.15, 0.492, 22.213], [6.216, 7.855, 15.864], [7.942, 3.69, 13.09], [0.859, 9.713, 13.902], [8.002, 9.839, 11.373], [7.546, 4.418, 14.659], [3.533, 7.448, 16.259], [2.139, 7.219, 11.959], [9.299, 8.449, 15.498], [7.323, 9.133, 18.092], [6.414, 1.737, 16.422], [8.237, 6.073, 15.074], [3.708, 4.346, 15.225], [0.174, 1.473, 15.525], [4.264, 7.976, 13.437], [0.553, 9.945, 16.0], [3.939, 1.515, 11.675], [9.49, 5.605, 12.349], [4.47, 9.125, 15.245], [3.558, 1.993, 15.21], [9.905, 7.052, 13.877], [5.06, 5.988, 16.055]]}, "structure_after_r2SCAN": {"cell_angstrom": [10.5, 10.5, 29.0], "elements": "Si O O O O O O Si O Si O O Si O Si Si O O O O O O O Si O Si Si Si O Si O O Si O Si O O O Si Si O O O O O O Si Si O O O O O O Si Si O O O O O Si Si O O O O Si O Si O Si Hf O O Hf O O Hf Hf Hf O O Hf O O Hf O O O O O O Hf Hf O O Hf O O O O O O O O Hf O O Hf O O Hf Hf O O Hf O O O O O O Hf O Hf O O O Hf O O O Hf Hf Hf Hf O O O O O Hf Hf O O O O Ti O O O O Ti O O O O Yb Yb O Yb Yb Yb Yb", "tags": "111010101010111010011001010101100011111010010110000111001101001101000001211112221112221121212212111211121112221221221211222121111212212121212222111111111111111111111", "positions_angstrom": [[4.732, 4.779, 13.592], [1.57, 8.383, 9.513], [1.072, 1.595, 12.037], [4.388, 4.452, 6.14], [10.213, 10.019, 17.349], [7.135, 4.186, 6.072], [1.364, 4.169, 15.845], [8.097, 5.47, 6.448], [6.161, 5.561, 13.721], [2.338, 1.19, 5.884], [6.4, 1.199, 9.927], [5.652, 2.505, 7.517], [5.684, 7.644, 9.702], [7.015, 6.726, 9.877], [1.092, 5.758, 16.163], [0.326, 8.301, 8.509], [10.105, 0.466, 10.2], [5.387, 7.601, 8.117], [7.51, 8.94, 7.051], [5.777, 0.326, 12.219], [10.242, 5.934, 17.113], [2.685, 3.723, 7.852], [7.8, 0.941, 7.641], [0.19, 1.903, 10.714], [9.202, 10.196, 5.495], [2.019, 0.384, 12.608], [0.176, 9.542, 5.826], [8.606, 4.08, 11.722], [9.549, 5.746, 5.747], [1.609, 8.661, 11.096], [6.909, 4.182, 15.709], [5.148, 8.707, 5.855], [6.307, 1.23, 8.289], [0.181, 9.492, 7.441], [10.658, 3.025, 15.791], [3.359, 1.124, 13.105], [9.45, 8.502, 9.382], [4.466, 7.179, 10.648], [7.322, 5.299, 9.174], [5.132, 10.328, 6.112], [1.099, 6.64, 14.861], [1.743, 5.409, 5.912], [5.978, 4.854, 8.353], [9.614, 2.955, 11.22], [0.517, 6.892, 7.719], [3.427, 1.98, 9.673], [3.839, 7.244, 12.173], [0.481, 6.482, 6.145], [0.49, 7.967, 5.359], [2.345, 2.781, 5.426], [3.814, 0.568, 5.566], [6.013, 9.159, 10.081], [10.514, 8.75, 11.649], [7.671, 4.328, 10.407], [2.765, 4.144, 6.282], [6.256, 7.944, 6.787], [4.684, 3.302, 12.979], [3.798, 5.72, 12.705], [8.501, 5.274, 8.023], [2.426, 10.04, 11.25], [6.557, 0.323, 5.449], [7.849, 10.387, 6.38], [6.598, 10.337, 10.967], [9.366, 3.908, 15.364], [1.267, 0.123, 5.254], [0.91, 2.569, 9.448], [5.297, 0.058, 7.737], [2.272, 2.344, 8.597], [1.971, 1.234, 7.467], [5.749, 4.013, 6.963], [7.004, 6.656, 6.168], [9.476, 9.55, 10.616], [10.369, 2.635, 22.784], [5.017, 0.912, 19.312], [7.574, 4.552, 19.46], [0.835, 6.253, 19.123], [10.242, 0.997, 19.347], [3.971, 4.384, 23.21], [2.529, 7.883, 21.689], [5.12, 6.132, 22.776], [3.647, 4.308, 17.938], [7.518, 6.28, 17.391], [7.432, 7.864, 19.635], [10.367, 6.135, 22.792], [6.369, 6.133, 21.192], [6.411, 0.882, 23.158], [0.938, 2.642, 19.106], [2.302, 4.427, 19.497], [9.219, 7.886, 23.219], [4.837, 9.67, 17.547], [9.223, 0.891, 23.218], [2.266, 0.829, 19.523], [9.22, 4.383, 23.214], [5.118, 9.63, 22.782], [0.788, 9.611, 19.087], [1.119, 9.628, 21.207], [5.554, 1.346, 14.997], [8.741, 4.516, 17.738], [8.169, 1.216, 15.906], [1.162, 4.386, 23.157], [7.527, 0.861, 19.543], [5.008, 7.895, 19.262], [10.221, 4.431, 19.164], [3.647, 9.631, 21.395], [10.276, 7.88, 19.096], [2.212, 9.507, 17.62], [3.627, 7.951, 17.784], [8.898, 2.636, 21.395], [1.163, 0.885, 23.157], [7.784, 7.885, 21.685], [4.995, 4.263, 19.367], [3.971, 7.883, 23.209], [10.37, 9.634, 22.794], [6.281, 6.254, 19.129], [8.897, 9.637, 21.408], [3.643, 6.133, 21.393], [8.784, 0.836, 17.856], [1.126, 2.634, 21.201], [2.426, 2.591, 17.691], [3.208, 0.482, 15.83], [1.117, 6.138, 21.205], [3.65, 2.632, 21.4], [6.412, 4.39, 23.157], [6.111, 2.581, 19.166], [3.972, 0.881, 23.213], [6.248, 9.568, 19.096], [4.909, 2.605, 17.302], [2.2, 6.1, 17.38], [4.787, 6.025, 17.632], [7.785, 0.886, 21.69], [2.297, 7.759, 19.519], [8.896, 6.136, 21.404], [6.411, 7.879, 23.153], [8.378, 8.127, 16.3], [7.782, 4.386, 21.685], [3.553, 0.779, 17.868], [5.118, 2.633, 22.789], [7.588, 2.704, 17.778], [6.372, 2.639, 21.206], [10.173, 2.677, 17.357], [1.161, 7.885, 23.167], [6.372, 9.629, 21.2], [2.533, 4.383, 21.684], [2.534, 0.882, 21.686], [6.658, 8.382, 15.44], [7.721, 3.465, 12.944], [1.453, 9.805, 13.639], [8.098, 9.862, 11.352], [7.978, 4.805, 14.235], [4.055, 7.821, 15.842], [2.208, 7.463, 11.957], [9.744, 8.787, 15.059], [7.67, 9.603, 17.636], [6.759, 2.298, 15.935], [8.498, 6.522, 14.818], [4.188, 4.592, 15.146], [0.775, 1.731, 15.119], [4.499, 8.324, 13.136], [1.05, 10.167, 15.643], [4.541, 1.873, 11.44], [9.225, 5.397, 12.482], [4.879, 9.561, 14.823], [3.647, 2.336, 14.859], [10.131, 7.288, 13.573], [5.707, 6.409, 15.705]]}, "run_times": ["melt and quench of 2 cells with the learned potential PET-MAD, 64 runs (165 atoms): 2,220 to 6,643 s each on 4 vCPUs (AMD EPYC, Intel Xeon).", "r²SCAN relaxation in VASP, 127 runs (165 atoms): 1,233 to 15,288 s each on 16 vCPUs (AMD EPYC, Intel Xeon).", "HSE06 single point in VASP, 4 runs (165 atoms): 1,239 to 1,842 s each on 16 vCPUs (AMD EPYC, Intel Xeon)."]}